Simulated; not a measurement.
{"formula": "Ba4SnS5", "space_group": "I4", "property": "spin–orbit splittings at the band edges", "method": {"name": "r²SCAN with spin–orbit coupling", "program": "dft", "known_error": "In our tests on 11 semiconductors with no atom heavier than tellurium, r²SCAN's split-off energies were typically 5% under the measured ones (in Carrier and Wei, arXiv:cond-mat/0403409), while its gaps are usually too narrow, and its spin splittings have had only one test against measurement (Sakano et al., arXiv:1205.3005)."}, "notes": ["The bands, and so the gap, were made self-consistent with spin–orbit coupling, with no atom moved.", "Coordinates of k are in the reciprocal axes of the conventional cell.", "The remaining notes are on the crystal's structure and ground state.", "The gap in r²SCAN+rVV10 is typically 20 to 30% too narrow, by our tests."], "values": {"r²SCAN_gap_without_the_coupling_eV": 2.1, "r²SCAN_gap_with_the_coupling_eV": 2.11, "valence_top_at": "zone-boundary point k = (0.5, 0, 0.5)", "conduction_bottom_at": "zone-boundary point k = (1, 0, 0)", "valence_spin_splitting_meV": 0, "valence_spin_splitting_coefficient_α_eV_Å": "under 0.05", "conduction_spin_splitting_meV": 0, "conduction_spin_splitting_coefficient_α_eV_Å": "under 0.05"}, "structure": {"cell": {"a": 9.921, "c": 6.36}, "sites": [["Ba", "8c", 0.1002, 0.2979, 0], ["Sn", "2a", 0, 0, 0.4881], ["S", "2a", 0, 0, 0.0888], ["S", "8c", 0.0968, 0.2942, 0.499]], "relaxed_in": "r²SCAN+rVV10", "starting_structure": "a calculated one from the Alexandria database"}, "ground_state": {"method": "r²SCAN+rVV10", "program": "dft", "energy_above_hull_meV_per_atom": 41, "magnetic_order": "none"}, "notes_on_the_results": {"notes": ["Without the coupling, neither edge is a threefold level that lies clear of the other bands, so no split-off energy is given.", "Spins at the valence edge: the band's two branches lie within 1 meV of each other. Near the zone-boundary point k = (0.5, 0, 0.5) they have no splitting that is linear in k, or one with a coefficient under 0.05 eV Å. The fit gives about 0.011, which is too small to be resolved here.", "Spins at the conduction edge: the band's two branches lie within 1 meV of each other. Near the zone-boundary point k = (1, 0, 0) they have no splitting that is linear in k, or one with a coefficient under 0.05 eV Å."]}, "run_times": {"this_property": ["r²SCAN single point, 2 runs (10 atoms): 8 s (32 k-points) and 18 s (160 k-points) on 4 vCPUs (AMD EPYC).", "r²SCAN single point with band energies, 2 runs (10 atoms, 32 k-points): 27 s (bands at 36 k-points) and 31 s (bands at 46 k-points) on 4 vCPUs (AMD EPYC).", "r²SCAN+SOC single point with band energies (10 atoms, 32 k-points, with a search for the band edges over many further k-points): 44 s on 16 vCPUs (AMD EPYC).", "Together these used 17 vCPU-minutes."]}}